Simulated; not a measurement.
{"formula": "Ca2LaAg4", "space_group": "Immm", "property": "optical response and colour of a metal", "method": {"name": "r²SCAN", "program": "dft", "known_error": "In our tests on 21 metals, its reflectance near 633 nm missed the measured one by 4 percentage points in the median, but by 19 to 28 in copper, TiN and AuAl₂, and in an earlier test by 38 in VN."}, "notes": ["The spectrum is that of independent particles, without local fields or spin–orbit coupling. The free electrons' damping isn't calculated, but taken as 0.1 eV. The transitions between bands are smeared by 0.1 eV, and their lifetimes, which would smooth peaks and dips, are left out.", "A reflectance is a flat surface's at normal incidence, and the colour is that of its mirror reflection in daylight. They and ε are means over polarisations. The film is free-standing and has that mean ε, and the sunlight is AM1.5G. The sphere is far smaller than the wavelength, and a value for a range is a mean over photon energy.", "r²SCAN puts the filled d bands of Ag too high, so any transitions from them begin too low, in a true metal by some tenths of an eV. r²SCAN misplaces the f levels of La, so the transitions from or to them are unreliable.", "The lowest plasmon is taken as the first energy at which ε₁ rises through zero with an ε₂ under 2, or under 5 if that zero is sharp. The strongest peak of energy loss can lie far higher. Over 8 eV ε₁ often grazes zero, so the plasmon can be many eV wide, and another zero could have counted. Its energy hasn't been tested against measurement."], "values": {"unscreened_plasma_energy_of_free_electrons_eV": 4.04, "least_unscreened_plasma_energy_over_polarisations_eV": 3.52, "polarisation_of_plasmon_and_onset": "along b", "lowest_plasmon_eV": 10.0, "interband_onset_eV": null, "reflectance_percent": {"450 nm": 61, "550 nm": 63, "633 nm": 66, "650 nm": 67}, "permittivity_at_633_nm": {"ε1": -8.3, "ε2": 8.4}, "interband_ε2": {"0.5 eV": 76, "0.75 eV": 53, "1 eV": 38, "1.25 eV": 22, "1.5 eV": 13, "2 eV": 8.2, "3 eV": 3.6, "5 eV": 4.4}, "plasmonic_quality_−ε1/ε2_at_633_nm": 0.99, "colour_CIELAB": {"L*": 83, "a*": 1, "b*": 3, "C*": 3}, "sunlight_absorbed_by_an_opaque_piece_percent": 30, "daylight_through_a_10_nm_film_percent": 44, "width_of_hyperbolic_range_eV": 0.0, "absorption_of_a_small_sphere_in_water_um2_per_um3": {"400 to 700 nm": 42, "700 to 1350 nm": 4.7}, "mean_interband_ε2_from_800_to_2500_nm": 37}, "structure": {"cell": {"a": 3.937, "b": 4.653, "c": 19.947}, "sites": [["Ca", "4i", 0, 0, 0.3113], ["La", "2b", 0, 0.5, 0.5], ["Ag", "4i", 0, 0, 0.1456], ["Ag", "4j", 0.5, 0, 0.4317]], "relaxed_in": "r²SCAN", "starting_structure": "a calculated one from the Alexandria database"}, "ground_state": {"method": "r²SCAN", "program": "dft", "energy_above_hull_meV_per_atom": 26, "magnetic_order": "none"}, "notes_on_the_results": {"notes": ["The free electrons' plasma energy is 4.04 eV (3.5 along a, 4.3 along b and 4.2 along c). The plasmon is given for light polarised along b, where the crystal conducts best. That polarisation's ε₁ first rises through zero at 4.00 eV, but with an ε₂ of 3.2 that is too damped to count as a plasmon. With such a loss a zero counts only if its width is under a fifth of its energy, and this one's width is 3.75 eV. The lowest zero that is sharp, or has little loss, is the plasmon at 10.00 eV.", "Up to 8 eV, the mean ε₂ of the transitions between bands has a local peak of 4.4 at 5.0 eV. For light polarised along b, the ε₂ of the transitions between bands is already over 1 at 0.3 eV, the lowest energy that is looked at, so no onset is given. A clear window, in which it stays under 1 just above the plasmon, is looked for only where the plasmon lies under 5 eV.", "At 633 nm, by axis, ε is −6.1 + 9.7i along a, −7.2 + 9.0i along b and −12 + 6.5i along c. Depending on the polarisation, it reflects 58% along a, 62% along b and 77% along c, a contrast of 19 points.", "Between 0.5 and 5 eV, a small sphere of it in water absorbs with its most prominent peak at 3.08 eV, where its cross-section for each volume is 92 μm² per μm³ and ε is −2.5 + 2.5i for the polarisation that absorbs most. The sphere's plasmon needs ε₁ near −3.5 and a small ε₂.", "From 5.44 eV to 5.97 eV, ε₁ is negative for one polarisation and positive for another, and that is the widest of several such stretches. But to count as hyperbolic it has to be larger in size than ε₂ in both, and no such range is 0.05 eV wide. Within that stretch it comes nearest at 5.60 eV, where ε is 0.25 + 3.7i along a, 0.20 + 4.1i along b and −0.65 + 4.8i along c."]}, "run_times": {"this_property": ["r²SCAN single point with independent-particle optics (7 atoms, 400 k-points, 128 bands, k·p interpolation between the k-points): 1.7 min on 4 vCPUs (AMD EPYC)."]}}